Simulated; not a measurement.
{"formula": "Rb2Au3", "space_group": "Immm", "property": "optical response and colour of a metal", "method": {"name": "r²SCAN", "program": "dft", "known_error": "In our tests on 21 metals, its reflectance near 633 nm missed the measured one by 4 percentage points in the median, but by 19 to 28 in copper, TiN and AuAl₂, and in an earlier test by 38 in VN."}, "notes": ["The spectrum is that of independent particles, without local fields or spin–orbit coupling. The free electrons' damping isn't calculated, but taken as 0.1 eV. The transitions between bands are smeared by 0.1 eV, and their lifetimes, which would smooth peaks and dips, are left out.", "A reflectance is a flat surface's at normal incidence, and the colour is that of its mirror reflection in daylight. They and ε are means over polarisations. The film is free-standing and has that mean ε, and the sunlight is AM1.5G. The sphere is far smaller than the wavelength, and a value for a range is a mean over photon energy.", "r²SCAN puts the filled d bands of Au too high, so any transitions from them begin too low, in a true metal by some tenths of an eV.", "The lowest plasmon is taken as the first energy at which ε₁ rises through zero with an ε₂ under 2, or under 5 if that zero is sharp. The strongest peak of energy loss can lie far higher."], "structure": {"cell": {"a": 4.98, "b": 5.512, "c": 10.625}, "sites": [["Rb", "4i", 0, 0, 0.3036], ["Au", "2b", 0, 0.5, 0.5], ["Au", "4g", 0, 0.2527, 0]], "relaxed_in": "r²SCAN", "starting_structure": "a measured one from the Crystallography Open Database"}, "values": {"unscreened_plasma_energy_of_free_electrons_eV": 4.03, "least_unscreened_plasma_energy_over_polarisations_eV": 2.12, "polarisation_of_plasmon_and_onset": "along b", "lowest_plasmon_eV": 6.54, "interband_onset_eV": null, "reflectance_percent": {"450 nm": 43, "550 nm": 42, "633 nm": 36, "650 nm": 36}, "permittivity_at_633_nm": {"ε1": 0.94, "ε2": 8.5}, "interband_ε2": {"0.5 eV": 11, "0.75 eV": 3.9, "1 eV": 3.0, "1.25 eV": 8.8, "1.5 eV": 9.3, "2 eV": 8.7, "3 eV": 3.4, "5 eV": 3.4}, "colour_CIELAB": {"L*": 70, "a*": -6, "b*": -2, "C*": 7}, "sunlight_absorbed_by_an_opaque_piece_percent": 57, "daylight_through_a_10_nm_film_percent": 43, "width_of_hyperbolic_range_eV": 0.11, "absorption_of_a_small_sphere_in_water_um2_per_um3": {"400 to 700 nm": 23, "700 to 1350 nm": 8.7}, "mean_interband_ε2_from_800_to_2500_nm": 6.4}, "ground_state": {"method": "r²SCAN", "program": "dft", "energy_above_hull_meV_per_atom": 0, "magnetic_order": "none"}, "notes_on_the_results": {"notes": ["The free electrons' plasma energy is 4.03 eV (4.6 along a, 4.8 along b and 2.1 along c). The plasmon is given for light polarised along b, where the crystal conducts best. That polarisation's ε₁ first rises through zero at 1.11 eV, but with an ε₂ of 7.7 that is too damped to count as a plasmon. The lowest zero that is sharp, or has little loss, is the plasmon at 6.54 eV. By axis, the lowest plasmons are: 6.21 eV (a zero at 1.15 eV is too damped) along a, 6.54 eV (a zero at 1.11 eV is too damped) along b and 1.00 eV along c.", "Up to 8 eV, the mean ε₂ of the transitions between bands has local peaks of 11 at 1.6 eV and 4.3 at 3.9 eV. For light polarised along b, the ε₂ of the transitions between bands is already over 1 at 0.3 eV, the lowest energy that is looked at, so no onset is given. A clear window, in which it stays under 1 just above the plasmon, is looked for only where the plasmon lies under 5 eV.", "At 633 nm, by axis, ε is 0.82 + 13i along a, −2.1 + 12i along b and 4.1 + 0.83i along c. Depending on the polarisation, it reflects 46% along a, 49% along b and 12% along c, a contrast of 37 points.", "Between 0.5 and 5 eV, a small sphere of it in water absorbs with its most prominent peak at 1.05 eV, where its cross-section for each volume is 14 μm² per μm³ and ε is −4.2 + 6.0i for the polarisation that absorbs most. By 5 eV that cross-section has risen further, to 69. The sphere's plasmon needs ε₁ near −3.5 and a small ε₂.", "From 2.58 eV to 2.69 eV the crystal is hyperbolic: ε₁ is negative for one polarisation and positive for another, and in both larger in size than ε₂. The loss matters least at 2.64 eV, where ε is −6.0 + 5.9i along a, −5.2 + 7.1i along b and 5.1 + 0.89i along c. Its lower end is set by the negative ε₁, and just beyond it ε is −6.8 + 6.8i along a. Its upper end is set by the negative ε₁, and just beyond it ε is −5.3 + 5.3i along a."]}, "run_times": {"this_property": ["r²SCAN single point with independent-particle optics (5 atoms, 432 k-points, 41 empty bands): 8.8 min on 4 vCPUs (AMD EPYC)."]}}